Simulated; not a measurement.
{"formula": "TiAgZn4", "space_group": "P4/mmm", "property": "Bader charges", "method": {"name": "r²SCAN, with Bader's analysis of the density", "program": "our DFT code", "known_error": "In our tests on over 100 crystals, our DFT code's and VASP's mean charges of an element differed by 0.01 e in the median, and by about 0.3 e at most, in perchlorates, where our DFT code's match a calculation with all the electrons."}, "notes": ["Sites are numbered by element in the order of the structure's list, and are given only where an element's atoms differ by 0.05 e or more.", "A Bader charge is not an oxidation state: in a salt it's usually smaller, and in an alloy it also counts how the atoms share the space.", "Our own script averages the atoms' charges, and gives any maximum of the density on a bond between two like atoms of a non-metal or metalloid to those atoms.", "The remaining notes are on the crystal's structure and ground state.", "r²SCAN can give a metal moments that are too large, or that the real one lacks, and can choose the wrong order."], "caution": "Some of these results are doubtful; see the notes after them.", "structure": {"cell": {"a": 2.864, "c": 10.922}, "sites": [["Ti", "1a", 0, 0, 0], ["Ag", "1d", 0.5, 0.5, 0.5], ["Zn", "2g", 0, 0, 0.3274], ["Zn", "2h", 0.5, 0.5, 0.1735]], "relaxed_in": "r²SCAN", "starting_structure": "a calculated one from the Alexandria database"}, "values": {"mean_charges_e": null}, "ground_state": {"method": "r²SCAN", "program": "our DFT code", "energy_above_hull_meV_per_atom": 47, "magnetic_order": "antiferromagnetic", "kind_of_order_is_decided_in_this_method": false}, "notes_on_the_results": {"notes": ["A run for this analysis departs from the ground state's: a moment differs by 0.79 μB. So one of the two isn't converged, or they are in different states. For that reason its figures, which follow, don't count as the crystal's values.", "Bader charges, in e, as each element's mean: Ti +0.98, Ag −0.24 and Zn −0.18.", "Where an element's atoms differ, their charges by site are: Zn1 +0.12 and Zn2 −0.48.", "The atoms' regions have mean volumes, in Å³, of: Ti 12.4, Ag 17.3 and Zn 15.0.", "The remaining notes are on the crystal's structure and ground state.", "The magnetic order is undecided, since the lowest states are too close to rank with confidence."]}, "run_times": {"this_property": ["Our DFT code, r²SCAN single point with Bader charges, 2 runs (12 atoms, 576 k-points, spin-polarised): 43 to 63 s each on 16 vCPUs (Intel Xeon)."]}}